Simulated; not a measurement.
{"formula": "PbZrO3", "space_group": "Cm", "property": "spontaneous polarisation and its reversal", "method": {"name": "r²SCAN, by the Berry phase along a path from a relaxed non-polar structure, at 0 K", "program": "The DFT code, with our own scripts for that structure, the path, the branch and the barrier", "known_error": "In our tests on 22 ferroelectric phases, the polarisation at 0 K was typically 28% from the one measured at finite temperature and usually too high, by half or more in all five with barriers under 5 meV per atom. At worst it was 6.6 times the measured one in SrBi₂Ta₂O₉ and 3.5 times in Sn₂P₂S₆, or 1.9 and 2.3 times other published values, which we took up only after seeing those misses. No measurement tests the barrier or the field."}, "notes": ["The polarisation is the change from the reference, a non-polar structure halfway to the reversed crystal, on the one branch that the Berry phase follows over 6 points of a path from there to the crystal, which are interpolated and not relaxed. It is the charge that this route carries, and one that moves other atoms, or turns whole molecules, can give another size or the opposite sign.", "The components add as vectors along the cell's oblique axes, and so aren't projections.", "The reference was relaxed with its symmetry held, and is given with its own axes, origin and order of sites.", "The shifts of the crystal's sites run from the reference to the crystal, and are measured from the mean of the O atoms.", "The reference is the top of the path. Another route could be easier.", "The ideal field comes from the path's steepest slope of the energy against the polarisation, with the whole crystal turning over at once. Real crystals switch at far lower fields, by moving the walls between domains, if they don't break down first.", "Where a cation has a lone pair, as Pb, Bi and Sn can, r²SCAN can greatly overstate the polar distortion, as it did in PbTiO₃ and Sn₂P₂S₆.", "The values leave out spin–orbit coupling.", "The remaining notes are on the crystal's structure and ground state.", "The gap in r²SCAN is typically 20 to 30% too narrow, by our tests.", "With spin–orbit coupling a gap in r²SCAN is usually too narrow, so it needn't be nearer the real one than the gap without."], "structure": {"cell": {"a": 8.392, "b": 8.266, "c": 4.203, "beta": 90.61}, "sites": [["Pb", "2a", 0, 0, 0], ["Pb", "2a", 0.4842, 0, 0.9489], ["Zr", "4b", 0.2134, 0.2504, 0.521], ["O", "2a", 0.1611, 0, 0.5524], ["O", "2a", 0.713, 0, 0.5792], ["O", "4b", 0.1873, 0.233, 0.0392], ["O", "4b", 0.4516, 0.2192, 0.5635]], "relaxed_in": "r²SCAN", "starting_structure": "a calculated one from the Alexandria database"}, "values": {"spontaneous_polarisation_μC_per_cm2": 67.1, "switching_barrier_upper_bound_meV_per_atom": 22.9, "polar_well_depth_upper_bound_meV_per_atom": 22.9, "ideal_switching_field_upper_bound_MV_per_cm": 5.7, "its_components_along_the_axes_μC_per_cm2": {"a": 51.0, "c": -43.0}, "quanta_between_branches_μC_per_cm2": {"a": 92.2, "c": 46.2}, "shifts_along_the_polarisation_Å": {"Pb1": 0.53, "Pb2": 0.56, "Zr": 0.23, "O1": 0.15, "O2": -0.27, "O3": 0.02, "O4": 0.04}, "reference_band_gap_eV": 2.55, "reference_energy_above_the_crystal_meV_per_atom": 22.9, "reference_structure": {"space_group": "P4/mbm", "cell": {"a": 5.806, "c": 4.201}, "sites": [["Pb", "2c", 0, 0.5, 0.5], ["Zr", "2a", 0, 0, 0], ["O", "2b", 0, 0, 0.5], ["O", "4g", 0.1972, 0.6972, 0]]}}, "ground_state": {"method": "r²SCAN", "program": "dft", "energy_above_hull_meV_per_atom": 38, "magnetic_order": "none"}, "notes_on_the_results": {"notes": ["The path has a gap at every point that was calculated.", "Another reference, in space group Cmmm, lies 25.3 meV per atom above the crystal. Its unrelaxed path's barrier is 25.3 meV per atom. It gives the same polarisation."]}, "run_times": {"this_property": ["r²SCAN relaxation, 3 runs (10 atoms, 64 k-points): from 9 s (5 steps) to 11 s (7 steps) on 4 vCPUs (AMD EPYC), summing to 31 s.", "r²SCAN relaxation (10 atoms, 250 k-points, 2 steps): 10 s on 16 vCPUs (AMD EPYC).", "r²SCAN single point (10 atoms, 300 k-points): 11 s on 4 vCPUs (AMD EPYC).", "r²SCAN single point with band energies, 4 runs (10 atoms): from 6 s (72 k-points, bands at 20 k-points) to 17 s (64 k-points, bands at 136 k-points) on 4 vCPUs (AMD EPYC), summing to 41 s.", "r²SCAN single point with Berry-phase polarisation, 11 runs (10 atoms, 150 k-points): 17 to 51 s each on 4 vCPUs (AMD EPYC), summing to 6.0 min.", "Together these used 32 vCPU-minutes."]}}